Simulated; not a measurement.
{"formula": "La2Rh3CuSi4", "space_group": "P-4m2", "property": "band gap", "method": {"name": "HSE06, without phonons or spin–orbit coupling", "program": "dft", "known_error": "In our tests HSE06 closed several narrow gaps, of up to 0.3 eV, and an optical one of 0.75 eV. A zero can also be false where the real crystal has a lower symmetry."}, "structure": {"cell": {"a": 4.233, "c": 9.803}, "sites": [["La", "2g", 0, 0.5, 0.2516], ["Rh", "1a", 0, 0, 0], ["Rh", "2g", 0, 0.5, 0.6235], ["Cu", "1b", 0.5, 0.5, 0], ["Si", "1c", 0.5, 0.5, 0.5], ["Si", "1d", 0, 0, 0.5], ["Si", "2g", 0, 0.5, 0.8731]], "relaxed_in": "r²SCAN", "starting_structure": "a calculated one from the Alexandria database"}, "values": {"band_gap_eV": 0.0}, "ground_state": {"method": "r²SCAN", "program": "dft", "energy_above_hull_meV_per_atom": 88, "band_gap_eV": 0.0, "magnetic_order": "none"}, "run_times": {"this_property": ["HSE06 single point with band energies (10 atoms, 147 k-points, bands at 9 k-points): 37 s on 16 vCPUs (AMD EPYC)."]}}